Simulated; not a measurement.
{"material": "amorphous Y₀.₈Zn₀.₂O₁.₄ on GaN", "family": "amorphous insulators on GaN and silicon carbide", "design": {"channel": "GaN", "host": "Y", "guest": "Zn", "share": 0.2, "nitrogen": 0}, "what": "one cell of amorphous Y₀.₈Zn₀.₂O₁.₄", "formula": "Y36Zn9O63", "method": "Quenched from the melt with the learned potential PET-MAD, which also gave the vibrations, and relaxed with its cell in r²SCAN (our DFT code). The gap with vibrations is from one snapshot, so its difference from the gap at rest is noisy. A gap is at Γ. It passes over one filled level for every 20 anions, and up to as many empty ones that are spread over fewer than ten atoms. The optical permittivity is from r²SCAN in VASP.", "check_against_measurements": {"summary": "Barriers for holes were compared with 18 photoemission values from three groups, mostly of simple oxides on GaN. A change of insulator within one group's values was 0.63 eV off, against 1.03 eV for predicting no change, but among the metal oxides alone it was hardly better than predicting no change. Barriers for electrons failed the same check (1.6 eV off, no better than no change), and oxynitrides, the interface's own dipole and the other properties are unchecked.", "properties": {"barrier for holes": {"bar": "missed, with an error in a change of 0.63 eV, where 0.5 was allowed and predicting no change gives 1.03", "least_change_taken_as_resolved": "0.65 eV"}}, "failed": {"barrier for electrons": "an error in a change of 1.63 eV, against a bar of 0.50 and 1.60 for predicting no change"}}, "known_limit": "Against 12 measured cases on GaN and SiC, ten of this method's conduction edges were within about 0.8 eV, as often high as low. MgO's was about 3 eV too low, and that of an oxide of Al and Ti 1.5 eV too high. So a change in the barrier for electrons between insulators was no better than predicting none.", "caveats": ["By our own rule, a cell is partly crystallised if its cations' strongest Bragg peak is over half a perfect crystal's. Glassy ones have 0.15 to 0.4 of it, and some lie between.", "The hybrid's gaps of these glasses can miss those of real films by about 2 eV either way. Silica's is 9.9 eV against a measured 8.9 (Afanas'ev and Stesmans, 2000), and MgO's barriers on GaN are 2.3 eV for holes and 0.1 for electrons, against a measured 1.2 and 2.8 (Supardan and colleagues, 2019)."], "quench_ps": 13.8, "partly_crystallised": false, "density_g_cm3": 5.126, "optical_permittivity_zz": 3.829, "gap_ev": {"r2scan": 3.634, "hse06": 4.695, "dielectric_dependent_pbe0": 5.53, "dielectric_dependent_pbe0_with_vibrations": 5.3}, "cations": {"Y": {"anions_around": 6.278, "median_bond_angstrom": 2.281}, "Zn": {"anions_around": 3.889, "median_bond_angstrom": 1.961}}, "largest_force_left_ev_angstrom": 0.045, "structure_from_learned_potential": {"lattice_angstrom": [[11.595, 0.0, 0.0], [0.0, 11.595, 0.0], [0.0, 0.0, 11.595]], "sites_fractional": [["Y", 0.949, 0.3647, 0.4933], ["O", 0.1682, 0.7715, 0.8907], ["O", 0.1347, 0.5488, 0.2953], ["Y", 0.6692, 0.2749, 0.005], ["Zn", 0.3386, 0.237, 0.2071], ["O", 0.5871, 0.3185, 0.1858], ["O", 0.9485, 0.7807, 0.6706], ["Y", 0.4812, 0.4852, 0.2499], ["O", 0.4005, 0.109, 0.1266], ["O", 0.6462, 0.5509, 0.2987], ["O", 0.1449, 0.0505, 0.7975], ["O", 0.704, 0.8213, 0.6489], ["O", 0.3698, 0.11, 0.8479], ["O", 0.5662, 0.1975, 0.6334], ["Y", 0.5076, 0.01, 0.9547], ["Y", 0.9653, 0.595, 0.6755], ["Y", 0.3189, 0.9932, 0.7001], ["O", 0.0193, 0.4735, 0.0539], ["Y", 0.1725, 0.3816, 0.7096], ["Y", 0.3785, 0.7507, 0.4594], ["O", 0.3296, 0.3903, 0.1381], ["Y", 0.7602, 0.3531, 0.2682], ["Y", 0.5362, 0.7742, 0.7189], ["Zn", 0.1277, 0.885, 0.5091], ["O", 0.7207, 0.7755, 0.1239], ["O", 0.0822, 0.4923, 0.5469], ["O", 0.4725, 0.8704, 0.0813], ["Y", 0.0949, 0.8812, 0.2529], ["O", 0.9135, 0.9778, 0.1598], ["O", 0.9292, 0.8453, 0.9479], ["O", 0.0346, 0.0236, 0.5408], ["O", 0.2924, 0.3417, 0.866], ["Y", 0.8499, 0.8675, 0.5214], ["Y", 0.701, 0.5398, 0.4868], ["O", 0.5394, 0.3973, 0.9089], ["Y", 0.9401, 0.3278, 0.9646], ["O", 0.7343, 0.0286, 0.5595], ["O", 0.5038, 0.1013, 0.3583], ["O", 0.8726, 0.6179, 0.8392], ["Y", 0.6618, 0.7477, 0.2963], ["Y", 0.2409, 0.6816, 0.7363], ["O", 0.013, 0.8052, 0.4096], ["Y", 0.5763, 0.9706, 0.474], ["Y", 0.4604, 0.2663, 0.7869], ["Y", 0.2471, 0.4787, 0.4335], ["Y", 0.1624, 0.1504, 0.4429], ["O", 0.7764, 0.4168, 0.9572], ["Y", 0.1348, 0.4003, 0.1743], ["O", 0.6784, 0.9473, 0.8782], ["O", 0.2506, 0.8735, 0.3856], ["Y", 0.7971, 0.7985, 0.8108], ["Y", 0.438, 0.2437, 0.4864], ["Y", 0.3778, 0.4825, 0.9685], ["O", 0.8233, 0.1815, 0.8945], ["Y", 0.0531, 0.8892, 0.7949], ["O", 0.7097, 0.3336, 0.451], ["O", 0.2935, 0.611, 0.5652], ["O", 0.1974, 0.8474, 0.6566], ["O", 0.4023, 0.6109, 0.7959], ["O", 0.2482, 0.8212, 0.1553], ["O", 0.2309, 0.5992, 0.0412], ["O", 0.6204, 0.4542, 0.6755], ["O", 0.1387, 0.0597, 0.2726], ["O", 0.7293, 0.914, 0.3615], ["O", 0.8879, 0.9943, 0.7732], ["O", 0.0892, 0.2618, 0.5816], ["O", 0.4553, 0.4346, 0.4398], ["O", 0.4127, 0.8698, 0.8398], ["O", 0.4493, 0.8899, 0.5922], ["O", 0.2896, 0.2834, 0.3587], ["Y", 0.9962, 0.1409, 0.697], ["O", 0.5917, 0.1644, 0.8745], ["Zn", 0.6941, 0.3199, 0.619], ["Zn", 0.5915, 0.7281, 0.0317], ["Zn", 0.761, 0.0225, 0.2424], ["O", 0.8406, 0.4852, 0.6034], ["O", 0.8478, 0.2641, 0.1205], ["Zn", 0.556, 0.1526, 0.2089], ["Zn", 0.7782, 0.162, 0.4777], ["O", 0.8381, 0.2297, 0.63], ["O", 0.6378, 0.6991, 0.8703], ["O", 0.7982, 0.6967, 0.4276], ["O", 0.0497, 0.2916, 0.3315], ["O", 0.6681, 0.0763, 0.1041], ["O", 0.0945, 0.2349, 0.0719], ["O", 0.3144, 0.1125, 0.5517], ["Y", 0.8217, 0.0197, 0.9829], ["Y", 0.7171, 0.0936, 0.7426], ["O", 0.0015, 0.7203, 0.1648], ["O", 0.5009, 0.8413, 0.3443], ["Zn", 0.2447, 0.65, 0.2028], ["O", 0.354, 0.6123, 0.3223], ["Y", 0.3368, 0.765, 0.9951], ["O", 0.1151, 0.5513, 0.789], ["Y", 0.0467, 0.6386, 0.9761], ["Y", 0.965, 0.6344, 0.3333], ["Y", 0.3792, 0.9421, 0.2358], ["Y", 0.4509, 0.5128, 0.6231], ["O", 0.0646, 0.2746, 0.8231], ["O", 0.3464, 0.3532, 0.6327], ["O", 0.5407, 0.6609, 0.5498], ["O", 0.8201, 0.1641, 0.3229], ["Y", 0.2056, 0.1837, 0.9224], ["Zn", 0.8778, 0.8091, 0.1052], ["O", 0.4725, 0.6168, 0.0735], ["Y", 0.6948, 0.5208, 0.8391], ["Y", 0.9837, 0.1587, 0.2135], ["O", 0.8775, 0.4733, 0.3522]]}, "structure_after_r2scan": {"lattice_angstrom": [[11.6, 0.352, 0.252], [0.352, 11.844, -0.128], [0.252, -0.128, 11.327]], "sites_fractional": [["Y", 0.9429, 0.364, 0.5004], ["O", 0.1652, 0.7798, 0.8941], ["O", 0.142, 0.5568, 0.2927], ["Y", 0.668, 0.282, 0.9984], ["Zn", 0.3329, 0.2492, 0.2036], ["O", 0.5911, 0.3221, 0.1879], ["O", 0.96, 0.7842, 0.6706], ["Y", 0.4858, 0.4917, 0.2467], ["O", 0.3964, 0.1153, 0.1225], ["O", 0.6517, 0.5484, 0.3024], ["O", 0.139, 0.0561, 0.8079], ["O", 0.7236, 0.7483, 0.6426], ["O", 0.3714, 0.1104, 0.8457], ["O", 0.5638, 0.1934, 0.6145], ["Y", 0.5067, 0.0096, 0.9534], ["Y", 0.9815, 0.6008, 0.6725], ["Y", 0.3185, 0.9935, 0.7028], ["O", 0.016, 0.4834, 0.0714], ["Y", 0.1711, 0.3783, 0.7109], ["Y", 0.3719, 0.7624, 0.463], ["O", 0.3297, 0.4033, 0.1545], ["Y", 0.7598, 0.376, 0.2701], ["Y", 0.5381, 0.7652, 0.7179], ["Zn", 0.1107, 0.8842, 0.5132], ["O", 0.7246, 0.7576, 0.1178], ["O", 0.0881, 0.4795, 0.548], ["O", 0.4739, 0.8705, 0.0786], ["Y", 0.0942, 0.8805, 0.2508], ["O", 0.9104, 0.9787, 0.1532], ["O", 0.921, 0.8523, 0.9427], ["O", 0.0134, 0.0315, 0.5299], ["O", 0.2894, 0.34, 0.8747], ["Y", 0.841, 0.838, 0.5167], ["Y", 0.7045, 0.5627, 0.5081], ["O", 0.5301, 0.386, 0.9085], ["Y", 0.9395, 0.3423, 0.9806], ["O", 0.7354, 0.9964, 0.5665], ["O", 0.493, 0.1061, 0.3515], ["O", 0.8891, 0.6192, 0.8467], ["Y", 0.6531, 0.7436, 0.2908], ["Y", 0.2412, 0.6873, 0.7383], ["O", 0.0117, 0.7966, 0.4075], ["Y", 0.5732, 0.9825, 0.4673], ["Y", 0.4586, 0.2632, 0.7876], ["Y", 0.2517, 0.491, 0.4298], ["Y", 0.1544, 0.1432, 0.4442], ["O", 0.7703, 0.4214, 0.9524], ["Y", 0.0959, 0.3921, 0.2144], ["O", 0.6779, 0.9441, 0.865], ["O", 0.2422, 0.8863, 0.3917], ["Y", 0.798, 0.79, 0.8156], ["Y", 0.419, 0.2441, 0.4823], ["Y", 0.3707, 0.4769, 0.9774], ["O", 0.8354, 0.1899, 0.892], ["Y", 0.0516, 0.8965, 0.7963], ["O", 0.7476, 0.3769, 0.456], ["O", 0.2908, 0.6168, 0.5634], ["O", 0.2024, 0.853, 0.6514], ["O", 0.4068, 0.6244, 0.7899], ["O", 0.2532, 0.8224, 0.1573], ["O", 0.2365, 0.6109, 0.0317], ["O", 0.6194, 0.4511, 0.6664], ["O", 0.1392, 0.0536, 0.2621], ["O", 0.7232, 0.9025, 0.354], ["O", 0.8887, 0.0025, 0.774], ["O", 0.0782, 0.2576, 0.5952], ["O", 0.4449, 0.4278, 0.4314], ["O", 0.4124, 0.8731, 0.8395], ["O", 0.4622, 0.8941, 0.5942], ["O", 0.2668, 0.2855, 0.3628], ["Y", 0.9852, 0.1578, 0.7269], ["O", 0.5944, 0.1615, 0.8743], ["Zn", 0.6804, 0.3054, 0.5876], ["Zn", 0.5928, 0.7167, 0.0308], ["Zn", 0.7553, 0.0223, 0.2463], ["O", 0.8446, 0.5002, 0.6301], ["O", 0.8463, 0.2691, 0.1286], ["Zn", 0.5519, 0.1622, 0.2044], ["Zn", 0.8542, 0.0985, 0.4916], ["O", 0.8294, 0.2171, 0.6237], ["O", 0.6422, 0.6904, 0.8663], ["O", 0.8012, 0.6878, 0.4085], ["O", 0.0305, 0.2625, 0.35], ["O", 0.6683, 0.0767, 0.1024], ["O", 0.091, 0.2425, 0.0867], ["O", 0.3089, 0.1143, 0.5561], ["Y", 0.819, 0.0249, 0.9739], ["Y", 0.7173, 0.0935, 0.7329], ["O", 0.0066, 0.7332, 0.1533], ["O", 0.4933, 0.851, 0.345], ["Zn", 0.2533, 0.6465, 0.198], ["O", 0.3587, 0.6251, 0.3242], ["Y", 0.3429, 0.7653, 0.9905], ["O", 0.1265, 0.5543, 0.7881], ["Y", 0.0525, 0.6374, 0.9761], ["Y", 0.9656, 0.6357, 0.3083], ["Y", 0.3702, 0.9495, 0.235], ["Y", 0.4489, 0.5113, 0.6199], ["O", 0.0654, 0.2851, 0.8375], ["O", 0.3494, 0.3572, 0.6388], ["O", 0.531, 0.6584, 0.5444], ["O", 0.8136, 0.1456, 0.339], ["Y", 0.2055, 0.1887, 0.9322], ["Zn", 0.872, 0.8182, 0.1044], ["O", 0.4726, 0.6146, 0.0758], ["Y", 0.7251, 0.5212, 0.8124], ["Y", 0.9739, 0.1487, 0.2148], ["O", 0.9237, 0.4605, 0.3202]]}, "run_times": ["r²SCAN and HSE06 on the channel's crystal in our DFT code (4 atoms): 11 s on 16 vCPUs (Intel Xeon).", "melt, quench and vibrations of the glass with PET-MAD, 6 runs (108 atoms): 1,676 to 2,705 s each on 4 vCPUs (AMD EPYC).", "r²SCAN relaxation of the glass in our DFT code, 6 runs (108 atoms): 111 to 340 s each on 16 vCPUs (Intel Xeon).", "levels of the glass in our DFT code, once with HSE06 and twice with dielectric-dependent PBE0, 6 runs (108 atoms): 413 to 805 s each on 16 vCPUs (Intel Xeon).", "melt and quench of the insulator on the channel with PET-MAD, 10 runs (285 atoms): 758 to 1,518 s each on 16 vCPUs (AMD EPYC, Intel Xeon).", "r²SCAN relaxation of the stack in our DFT code, 10 runs (375 atoms): 410 to 1,072 s each on 16 vCPUs (Intel Xeon)."]}